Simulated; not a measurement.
{"stack_from_the_bottom_up": "Mo(110) | about 7.5 N atoms per nm² | NiAl(110)", "subject": "The electrical resistance and the adhesion of a join that holds foreign atoms, such as an etch, a precursor or the air leaves, as at the floor of a via in a chip's wiring.", "series": ["Mo(110) | about 7.5 N atoms per nm² | another conductor (what changes is that conductor, and with it the match of the lattices)", "NiAl(110) | about 7.5 N atoms per nm² | another conductor (what changes is that conductor, and with it the match of the lattices)", "About 7.5 foreign atoms per nm² between Mo(110) and NiAl(110) (what changes is their element)"], "method": {"structure": "Plane-wave PAW r²SCAN in our DFT code, at 0 K, with a smooth cutoff centred on 510 eV and no spin–orbit coupling. The slab has 110 atoms and 66 Å², with vacuum beyond it and a dipole correction. Its crystals share one plane lattice, at which each bulk was relaxed along the normal. Each lead's outer planes keep that bulk's spacing, and the upper ones move as one block. The rest was relaxed with 12 k-points in the plane and 0.2 eV of Gaussian smearing, without spin.", "search": "The learned potentials PET-MAD-XS and PET-MAD proposed forms, in 2,115 relaxations and short anneals. Those varied each crystal's translation and twin, the foreign atoms' places, those of a compound's unlike atoms, and the number of each lead's atoms at its face (by whole formula units), which come from or go to its bulk. The first, independent searches ended 0.03, 0.10, 0.10 and 0.10 J/m² over PET-MAD's lowest, and others went on from their forms, so a lower one may well exist. r²SCAN relaxed 14 forms, and the lowest that kept both leads' crystals whole is given, whose start PET-MAD had put 0.03 J/m² over its own. The faces, their orientation and the repeat were chosen, and the foreign atoms were kept at the join and from forming a gas's molecules, so their loss wasn't tried.", "resistance": "Landauer transmission at zero bias between two semi-infinite perfect crystals, from plane-wave PAW DFT in our DFT code, in r²SCAN, PBEsol and LAK (the meta-GGA of Lebeda, Aschebrock and Kümmel), all on one structure. The junction's potential comes from a slab of 215 atoms, with about 15 Å or more of each crystal, k-points that span 38 Å or more, a Gaussian smearing of 0.1 eV and no search for lower electronic states. Each crystal's potential comes from a bulk run of its own. The plane waves fade out smoothly around 510 eV in r²SCAN, 480 eV in PBEsol and 570 eV in LAK. The conductance per area, G, is averaged over the electrons' energies at 300 K, with the atoms at rest, and is summed over 74 inequivalent k-points in r²SCAN, on a fixed mesh of 12×12. With G₁ and G₂ the perfect crystals' ballistic conductances, the specific resistance is 1/G − (1/G₁ + 1/G₂)/2, a formula that takes the arriving electrons' directions to be randomised. 1 fΩ m² is 10⁻¹⁵ Ω m².", "adhesion": "The work of separation is the least that was found for a cut at the join, with the foreign atoms free to take any place on either face, so a fast crack may need more. The leads' atoms only relax after each such move, though that can rebuild a face. None comes from or goes to the bulk on parting, so the faces keep any vacancies of the join. The potentials relaxed 877 partings, and r²SCAN their best 2. Those came from two independent searches, whose works agreed within 0.01 J/m². They tried other places for the foreign atoms only in cuts that ran among them or within about a plane of the nearest, though then from any depth, and only relaxed the other cuts. Each half keeps the stack's plane lattice, and was shaken and relaxed by r²SCAN, with no other search for reconstructions. The energies are single points with 26 k-points and 0.15 eV of smearing, extrapolated to none, each with a search for lower electronic states, which tries other magnetic orders in r²SCAN only. PBEsol and RPBE use r²SCAN's structures, scaled evenly to their own mean volume of the two leads."}, "checks_and_errors": {"resistance": "This method missed its lab check. On sharp joins of 27 pairs of elemental metals, the main method differed from the resistances measured in cold, mostly sputtered multilayers by a factor of 1.8 on average, with 16 too high, and several off by over threefold. A magnet counted by a quarter of the sum of its two spins' resistances. Without the 4 pairs that mix most in those samples the mean factor was 1.6. Where two pairs' measurements differ by over 75%, it ordered them rightly 83% of the time. Through a layer of h-BN it was many orders of magnitude under the one measurement, whose transferred sheet may not have been in clean contact. We found no usable measurement for a conducting liner, a residue or a compound's join. As a second code, SIESTA with TBtrans repeated 88 of our smaller junctions in PBEsol, on the same structures and by the same formula. Of those, 53 had a liner or residue, and 81 were drawn at random. It gave no result on 2 more. It hadn't finished 2 more. Our DFT code's whole resistance differed from SIESTA's by a median 1.9%, and by at most 17%.", "adhesion": "Works of adhesion missed our lab check, on 12 similar pairs, nearly all with Cu. Clean cells at 0 K differed from the measurements, most of which were made hot, by 99% of their size on average (10 too high).", "our_tests_of_these_stacks": "In 12 stacks, longer leads with refined k-points moved the resistance by under 4%, but by 9% through graphene. In eight, denser k-points moved the work by under 1%. The structure is far less sure. Nearly tied forms have differed twofold in resistance. In ten such joins a repeat of 1.6 to 2 times the area, with nearly the same amount, changed the resistance by a median 11% and by up to 33%. It changed the work by a median 11% and by up to 43%, except that the weakest join's doubled. Those changes include any misses of the searches. In 12 drawn at random, a search of twice the effort from another seed ended over 0.01 J/m² lower twice and higher twice, by up to 0.09 J/m² (about 4% of a typical work). ", "limits": "A join with foreign atoms is in the lowest form that was found with the conductors' faces free to rearrange, and not as a process would leave it. Leads of one conductor are aligned or twinned, so their clean join has no ordinary grain boundary and little or no resistance, whereas two conductors' has its own. The repeat is too small for wide islands. Semilocal functionals can make an oxide or a halide conduct too well."}, "layers_in_r²SCAN": {"lower Mo": {"crystal": "bcc", "surface_cells": 9, "principal_strains_in_the_plane_percent": [2.5, 2.5], "strain_along_the_normal_percent": -2.2}, "N": {"atoms": {"N": 5}, "atoms_per_nm2": 7.5, "range_of_their_heights_A": 0.93}, "upper NiAl": {"crystal": "CsCl type", "surface_cells": 6, "principal_strains_in_the_plane_percent": [-2.4, -2.4], "strain_along_the_normal_percent": 1.5, "least_angle_between_its_closest_rows_and_those_of_the_crystal_below_deg": 16}, "atoms_added_to_the_lower_and_the_upper_lead's_perfect_face": [0, 0]}, "resistance": {"by_method": {"r²SCAN": {"specific_resistance_fOhm_m2": 1.56, "conductance_per_fOhm_m2": 0.4031, "perfect_crystal's_ballistic_conductance_per_fOhm_m2": {"lower Mo": 1.11, "upper NiAl": 1.06}, "percent_of_channels_reflected": {"lower Mo": 63.8, "upper NiAl": 61.8}, "percent_that_must_reflect_for_want_of_a_channel_at_the_same_wavevector_of_this_cell": {"lower Mo": 14.0, "upper NiAl": 9.0}, "change_in_the_resistance_on_every_other_k_point_percent": 1.6}, "PBEsol": {"specific_resistance_fOhm_m2": 1.49, "conductance_per_fOhm_m2": 0.4172, "perfect_crystal's_ballistic_conductance_per_fOhm_m2": {"lower Mo": 1.16, "upper NiAl": 1.06}, "percent_of_channels_reflected": {"lower Mo": 63.9, "upper NiAl": 60.6}, "percent_that_must_reflect_for_want_of_a_channel_at_the_same_wavevector_of_this_cell": {"lower Mo": 14.0, "upper NiAl": 6.0}, "change_in_the_resistance_on_every_other_k_point_percent": 1.9}, "LAK": {"specific_resistance_fOhm_m2": 1.63, "conductance_per_fOhm_m2": 0.3888, "perfect_crystal's_ballistic_conductance_per_fOhm_m2": {"lower Mo": 1.08, "upper NiAl": 1.05}, "percent_of_channels_reflected": {"lower Mo": 63.9, "upper NiAl": 63.1}, "percent_that_must_reflect_for_want_of_a_channel_at_the_same_wavevector_of_this_cell": {"lower Mo": 12.0, "upper NiAl": 10.0}, "change_in_the_resistance_on_every_other_k_point_percent": 1.3}}, "range_across_methods_as_percent_of_their_mean": 9.0, "what_it_adds_to_a_via_of_10_by_10_nm_in_r²SCAN_ohm": 15.6}, "adhesion": {"the weakest cut": {"work_of_separation_J_m2": {"r²SCAN": 2.28, "PBEsol": 2.64, "RPBE": 1.67}, "N_atoms_on_each_half": {"lower": 5, "upper": 0}, "outer_layers_of_each_relaxed_half_ending_at_its_face": {"lower": "9 Mo / 9 Mo + 5 N (over 1.2 Å)", "upper": "6 Al + 6 Ni / 6 Al + 6 Ni"}, "work_functions_of_the_parted_faces_in_r²SCAN_eV": {"lower half": 4.85, "upper half": 4.8}}}, "other_low_forms": [{"r²SCAN_energy_over_the_given_form_J_m2": 0.006, "r²SCAN_specific_resistance_fOhm_m2": 1.36}, {"r²SCAN_energy_over_the_given_form_J_m2": 0.013, "r²SCAN_specific_resistance_fOhm_m2": 1.56}], "with_copper_for_comparison": {"Cu(111) | about 7.5 N atoms per nm² | Cu(111)": {"specific_resistance_fOhm_m2": {"r²SCAN": 1.45, "PBEsol": 1.42, "LAK": 1.49}, "work_of_separation_J_m2": {"r²SCAN": 2.31, "PBEsol": 2.48, "RPBE": 1.54}, "notes": ["On parting, 9 Cu of the leads moved by over 1 Å (up to 2.1), and the work includes whatever that rebuilding gains."]}}, "bonds_and_charges_in_r²SCAN": {"N": {"its_atoms": {"N": {"atoms": 5, "mean_bader_charge_e": -1.51}}, "their_neighbours": {"N-N": {"shortest_A": 2.7}, "N-Al": {"shortest_A": 2.96}, "N-Ni": {"shortest_A": 3.23}, "N-Mo": {"shortest_A": 2.01, "within_2.59_A": {"for_each_atom": 5.8, "mean_A": 2.1}}}, "the_leads'_atoms_that_it_touches_beyond_that_range": {"Mo": {"atoms": 18, "mean_bader_charge_e": 0.37}}}, "the leads' deeper relaxed planes": {"lower Mo": {"Mo": {"atoms": 9, "mean_bader_charge_e": 0.02}}, "upper NiAl": {"Ni": {"atoms": 12, "mean_bader_charge_e": -2.06}, "Al": {"atoms": 12, "mean_bader_charge_e": 2.01}}}, "net_bader_charge_e_per_nm2": {"N": -11.4}}, "notes": ["From the bottom up, the repeat's layers of atoms around the N are 9 Mo / 9 Mo / 4 N / 9 Mo + 1 N / 6 Al + 6 Ni, with 2.2, 1.2, 1.2 and 2.3 Å between their mean heights. The plane there that the fewest bonds between the leads' atoms cross has 56% as many as in the lower crystal, counting a bond as fading from 2.79 to 3.12 Å.", "On parting, 1 Mo of the leads moved by over 1 Å (up to 1.0), and the work includes whatever that rebuilding gains."], "structure": {"about": "The relaxed slab. Its first 18 atoms and its next 24 are perfect crystal, which the lower and the upper lead continue.", "cell_A": [[8.3886, 0.0, 0.0], [-2.7962, 7.9089, 0.0], [0.0, 0.0, 33.0]], "atoms_A": [["Mo", 3.728, 5.273, 8.679], ["Mo", 5.592, 0.0, 8.679], ["Mo", 4.66, 2.636, 8.679], ["Mo", -1.864, 5.273, 8.679], ["Mo", 0.0, 0.0, 8.679], ["Mo", -0.932, 2.636, 8.679], ["Mo", 0.932, 5.273, 8.679], ["Mo", 2.796, 0.0, 8.679], ["Mo", 1.864, 2.636, 8.679], ["Mo", 4.66, 6.591, 6.5], ["Mo", 6.524, 1.318, 6.5], ["Mo", 5.592, 3.954, 6.5], ["Mo", -0.932, 6.591, 6.5], ["Mo", 0.932, 1.318, 6.5], ["Mo", 0.0, 3.954, 6.5], ["Mo", 1.864, 6.591, 6.5], ["Mo", 3.728, 1.318, 6.5], ["Mo", 2.796, 3.954, 6.5], ["Ni", 3.382, 7.571, 23.945], ["Ni", 1.518, 0.98, 23.945], ["Ni", 5.246, 2.298, 23.945], ["Ni", 0.585, 3.616, 23.945], ["Ni", 4.314, 4.935, 23.945], ["Ni", -0.347, 6.253, 23.945], ["Al", 5.712, 6.912, 23.945], ["Al", 3.848, 0.321, 23.945], ["Al", 7.576, 1.639, 23.945], ["Al", 2.916, 2.957, 23.945], ["Al", 6.644, 4.276, 23.945], ["Al", 1.984, 5.594, 23.945], ["Ni", 8.042, 0.321, 26.0], ["Ni", 3.382, 1.639, 26.0], ["Ni", 7.11, 2.957, 26.0], ["Ni", 2.45, 4.276, 26.0], ["Ni", 6.178, 5.594, 26.0], ["Ni", 1.518, 6.912, 26.0], ["Al", -0.813, 7.571, 26.0], ["Al", 5.712, 0.98, 26.0], ["Al", 1.051, 2.298, 26.0], ["Al", 4.78, 3.616, 26.0], ["Al", 0.119, 4.935, 26.0], ["Al", 3.848, 6.253, 26.0], ["Mo", 1.471, 0.885, 15.567], ["Mo", 0.667, 3.607, 15.549], ["Mo", -0.552, 6.232, 15.45], ["Mo", 4.415, 0.565, 15.626], ["Mo", 3.308, 3.142, 15.569], ["Mo", 2.349, 5.749, 15.581], ["Mo", 6.89, 1.342, 15.443], ["Mo", 5.987, 4.036, 15.356], ["Mo", 5.054, 6.764, 15.408], ["Mo", 1.873, 2.62, 13.011], ["Mo", 0.975, 5.216, 13.083], ["Mo", -0.004, 7.87, 12.996], ["Mo", 4.687, 2.431, 13.116], ["Mo", 3.868, 5.161, 13.175], ["Mo", 2.902, 7.724, 13.157], ["Mo", 7.353, 2.727, 13.012], ["Mo", -1.875, 5.41, 12.909], ["Mo", 0.03, 0.072, 13.112], ["Mo", 2.82, 3.928, 10.9], ["Mo", 1.906, 6.562, 10.892], ["Mo", 3.744, 1.299, 10.868], ["Mo", 5.574, 3.956, 10.861], ["Mo", 4.649, 6.602, 10.851], ["Mo", 6.534, 1.302, 10.904], ["Mo", -0.002, 3.962, 10.83], ["Mo", -0.914, 6.607, 10.838], ["Mo", 0.923, 1.343, 10.839], ["Ni", 6.165, 5.564, 17.661], ["Ni", 1.466, 6.947, 17.78], ["Ni", 8.048, 0.333, 17.699], ["Ni", 3.341, 1.591, 17.792], ["Ni", 7.148, 2.967, 17.612], ["Ni", 2.39, 4.271, 17.808], ["Al", 0.114, 4.967, 17.765], ["Al", 3.82, 6.275, 17.816], ["Al", -0.841, 7.535, 17.826], ["Al", 5.725, 0.992, 17.861], ["Al", 1.063, 2.281, 17.818], ["Al", 4.774, 3.57, 17.795], ["Ni", -0.353, 6.241, 19.843], ["Ni", 3.397, 7.583, 19.873], ["Ni", 1.511, 0.971, 19.857], ["Ni", 5.24, 2.301, 19.876], ["Ni", 0.585, 3.631, 19.835], ["Ni", 4.317, 4.927, 19.822], ["Al", 1.985, 5.607, 19.845], ["Al", 5.705, 6.902, 19.8], ["Al", 3.846, 0.318, 19.86], ["Al", 7.576, 1.652, 19.798], ["Al", 2.913, 2.953, 19.848], ["Al", 6.64, 4.266, 19.776], ["Ni", 1.523, 6.91, 21.915], ["Ni", 8.054, 0.324, 21.885], ["Ni", 3.376, 1.641, 21.914], ["Ni", 7.117, 2.967, 21.877], ["Ni", 2.447, 4.276, 21.908], ["Ni", 6.189, 5.593, 21.876], ["Al", 3.858, 6.249, 21.891], ["Al", -0.811, 7.567, 21.897], ["Al", 5.719, 0.985, 21.902], ["Al", 1.049, 2.302, 21.893], ["Al", 4.782, 3.624, 21.894], ["Al", 0.121, 4.936, 21.893], ["N", 1.209, 6.907, 14.354], ["N", 3.115, 1.55, 14.329], ["N", 4.151, 4.941, 15.189], ["N", 0.316, 1.911, 14.279], ["N", -0.665, 4.476, 14.258]]}, "run_times": ["r²SCAN relaxation of a bulk crystal, in our DFT code, 2 runs (1 to 2 atoms): 5 to 10 s each on 8 vCPUs (AMD EPYC).", "r²SCAN relaxation of the bulk crystals on their common plane lattice, in our DFT code (2 atoms): 43 s on 16 vCPUs (Intel Xeon).", "search for the stack's forms with the learned potentials PET-MAD-XS and PET-MAD, 10 runs (110 atoms): 1,018 to 2,861 s each on 16 vCPUs (AMD EPYC).", "r²SCAN relaxation of the stack, in our DFT code, 14 runs (108 to 110 atoms): 487 to 1,480 s each on 16 vCPUs (AMD EPYC, Intel Xeon).", "r²SCAN single point of a strained bulk crystal, in our DFT code, 2 runs (1 to 2 atoms): 28 to 331 s each on 16 vCPUs (AMD EPYC, Intel Xeon).", "r²SCAN single point, in our DFT code, 3 runs (110 atoms): 52 to 62 s each on one H100.", "search for the weakest cut with the learned potentials PET-MAD-XS and PET-MAD, 2 runs (110 atoms): 238 to 265 s each on 16 vCPUs (AMD EPYC, Intel Xeon).", "r²SCAN relaxation of one of the parted halves, in our DFT code, 4 runs (50 to 60 atoms): 53 to 330 s each on 16 vCPUs (AMD EPYC, Intel Xeon).", "r²SCAN single point, in our DFT code, 2 runs (50 to 60 atoms): 595 to 888 s each on 16 vCPUs (AMD EPYC, Intel Xeon).", "PBEsol relaxation of a bulk crystal, in our DFT code (1 atoms): 5 s on 8 vCPUs (AMD EPYC).", "PBEsol relaxation of a bulk crystal, in our DFT code (2 atoms): 7 s on 16 vCPUs (AMD EPYC).", "PBEsol single point, in our DFT code, 2 runs (50 to 60 atoms): 267 to 315 s each on 16 vCPUs (AMD EPYC).", "RPBE relaxation of a bulk crystal, in our DFT code (1 atoms): 5 s on 8 vCPUs (AMD EPYC).", "RPBE relaxation of a bulk crystal, in our DFT code (2 atoms): 10 s on 16 vCPUs (AMD EPYC).", "RPBE single point, in our DFT code, 2 runs (50 to 60 atoms): 522 to 775 s each on 16 vCPUs (Intel Xeon).", "PBEsol single point, in our DFT code (110 atoms): 28 s on one H100.", "RPBE single point, in our DFT code (110 atoms): 31 s on one H100.", "r²SCAN transmission in our DFT code, 3 runs (215 atoms): 97 to 159 s each on one H100.", "PBEsol transmission in our DFT code (215 atoms): 88 s on one H100.", "LAK transmission in our DFT code (215 atoms): 119 s on one H100."]}